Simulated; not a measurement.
{"formula": "Sr2CeTi2O7", "space_group": "I4/mmm", "property": "a calculation that gave no result", "of": {"calculation": "magnetocrystalline anisotropy", "settings": {"functional": "r2SCAN", "self-consistent": false}}, "method": {"name": "magnetocrystalline anisotropy, for the crystal as relaxed in r²SCAN+U (U = 1 eV on Ce and 1.4 eV on Ti)", "program": "dft"}, "notes": ["The remaining notes are on the crystal's structure and ground state.", "r²SCAN+U can choose the wrong magnetic order, or give one to a crystal that really has none."], "caution": "The crystal's structure or ground state is in some doubt; see the notes after the results.", "structure": {"cell": {"a": 3.937, "c": 20.211}, "sites": [["Sr", "4e", 0, 0, 0.1835], ["Ce", "2a", 0, 0, 0], ["Ti", "4e", 0, 0, 0.4016], ["O", "2b", 0, 0, 0.5], ["O", "4e", 0, 0, 0.3053], ["O", "8g", 0, 0.5, 0.0916]], "relaxed_in": "r²SCAN+U (U = 1 eV on Ce and 1.4 eV on Ti)", "starting_structure": "a calculated one, made by putting other elements into a structure from the Materials Project or the Crystallography Open Database and relaxing it with the learned potential PET-OMat"}, "ground_state": {"method": "r²SCAN+U", "program": "dft", "energy_above_hull_meV_per_atom": 27, "magnetic_order": "antiferromagnetic"}, "notes_on_the_results": {"notes": ["The anisotropy is not settled, since the spins' response to spin–orbit coupling could not be solved.", "The remaining notes are on the crystal's structure and ground state.", "In its magnetic order, a distortion strains the crystal by up to 0.4%, which is averaged out in the structure that is given.", "The ground state's Fermi level lies about 0.9 eV above a gap of about 0.8 eV, with 2 electrons between them for every 24 atoms.", "The crystal comes out as a metal with its U, which suits insulators: a U favours moments, and an order of charges or orbitals that would open a gap can be missed."]}, "run_times": {"this_calculation": ["r²SCAN single point with force-theorem magnetic anisotropy, stopped by an error (24 atoms, 196 k-points, spin-polarised): 2.5 min on 16 vCPUs (Intel Xeon)."]}}